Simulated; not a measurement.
{"material": "P6₃/mmc MnBi(10-10) on Fm-3m Ni(110)", "family": "joints between two conductors", "design": {"substrate": "Ni", "film": "MnBi", "fit": 1}, "method": "One abrupt interface between two stoichiometric slabs in vacuum, at 0 K, with the film strained to the substrate. Indices are on the axes of each space group's standard setting. Each crystal was relaxed beforehand in r²SCAN+rVV10 in VASP. The learned potential PET-MAD ranked its faces and endings, and with D3 chose the arrangement, and but for magnetic metals and some other magnets set the film's thinning and inner displacements and each slab's far face, which DFT holds as they are. r²SCAN+rVV10 in our DFT code (PAW, 480 eV, dipole correction) relaxed up to 6 Å on each side of the interface, and the same atoms of each slab alone, for up to three pairs of endings. The values are those of the pair with the highest work of separation less the cost of its two cuts, which is the potential's less what the bare slabs gain in DFT.", "check_against_measurements": {"summary": "The works were compared with published values for 30 pairs. The 6 pairs of solid elements, whose values rest on estimated surface energies, were 0.27 J/m² off (root mean square), but the 24 of a metal on a carbide, nitride or boride, mostly measured as liquid drops and then raised by 28% (the median by which the solid metals' calculated surface energies exceed their liquids' measured surface tensions), were 1.3 J/m² too high on average, and their differences hardly beat predicting none (1.15 against 1.26 J/m²). The work functions of 41 faces, nearly all of elements, were 0.31 eV off, and 0.11 eV too low on average. Works between other compounds, and the distance, are unchecked. About a fifth of the library was added after this comparison: most of its magnets, ordered alloys and semimetals, every crystal of over 24 atoms, and those with Pr, Nd or a noble gas.", "properties": {"work of separation": {"bar": "missed, with an error in a change of 1.18 J/m², against a bar of 0.45 and 1.44 for predicting no change", "least_change_taken_as_resolved": "1.45 J/m²"}, "contact potential": {"bar": "missed, with an error in a change of 0.41 eV, against a bar of 0.30 and 0.82 for predicting no change", "least_change_taken_as_resolved": "0.45 eV"}}}, "warnings": ["r²SCAN often makes a magnetic metal's moments too large, as it may MnBi's.", "Only one relative direction of the two magnets' spins was tried, with their net moments parallel.", "Nothing tests how far the two crystals would react in time, or whether this interface could be grown. Other faces, endings or oxygen contents can give very different values."], "substrate": {"formula": "Ni", "space_group": "Fm-3m", "lattice_lengths_A": [3.469, 3.469, 3.469], "face": "(110)", "cells_in_the_ending": 1, "outer_planes_before_relaxing": "Ni, Ni at 1.2 Å, Ni at 2.5 Å", "bare_work_function_eV": 4.32}, "film": {"formula": "MnBi", "space_group": "P6_3/mmc", "lattice_lengths_A": [4.28, 4.28, 5.998], "face": "(10-10)", "cells_in_the_ending": 1, "outer_planes_before_relaxing": "Bi, Mn₂ at 1.2 Å, Bi at 2.5 Å", "on_the_relaxed_bare_face": "each element's outermost atom lies at a depth of 0.0 Å for Bi and 1.3 Å for Mn", "note": "The lattice lengths are the unstrained crystal's, and the bare levels the strained film's.", "bare_work_function_eV": 4.42}, "fit": "1 cell of MnBi(10-10) on 3 of Ni(110), with [1-210] along [1-1-2], in 25.5 Å² and 46 atoms; the film is strained by +0.2% and −0.7% in the plane and +0.3% along its normal", "values": {"work_of_separation_J_per_m2": 2.83, "shortest_distance_across_A": 2.42, "contact_potential_eV": 0.09}, "standard_errors": {}, "definitions": {"work_of_separation_J_per_m2": "The energy to part the interface into two relaxed slabs, with the film still strained.", "shortest_distance_across_A": "The shortest distance between an atom of the substrate and one of the film.", "contact_potential_eV": "The film's work function less the substrate's, on the bare faces that join."}, "search": ["the learned potential PET-MAD, with D3's dispersion, relaxed 32 placings, and has a work of separation of 3.12 J/m² for this one", "MnBi ends, before relaxing and in one cell of its face, in Bi, Mn₂ at 1.2 Å, Bi at 2.5 Å", "the potential has no spin, and was given Ti in place of Mn", "in the search, ferromagnetic Ni kept its bulk's structure throughout", "in the search, magnetic MnBi kept its bulk's structure throughout"], "other_endings": [], "bonding": "shortest distance across 2.42 Å (Mn–Ni, the film's atom first); contacts within 1.17 times their covalent radii and 0.7 Å of both atoms' shortest: Mn–Ni 27.4 per nm² at 2.42–2.85 Å, Bi–Ni 19.6 per nm² at 2.57–2.86 Å", "magnetism": ["bulk MnBi is ferromagnetic, with 4.0 µB on Mn and 3.9 µB for each formula unit, which came lowest from 6 collinear starts in VASP's r²SCAN before it was relaxed, by 113 meV for each magnetic atom; longer and non-collinear orders weren't tried, and the real crystal's may differ", "in our DFT code's spheres, which differ from VASP's, its magnetic atoms nearest the interface have 3.8 µB on Mn, against 4.2 µB on Mn at the bare face; inside the slab they have 4.1 µB on Mn", "with spins started as in the bulk, the joined cell has 52.7 µB, and its parts 54.1"], "moments_of_the_structures_atoms_bohr_magnetons": [0.96, 0.78, 0.8, 0.79, 0.8, 0.8, 0.81, 0.78, 0.82, 0.71, 0.97, 0.77, 0.8, 0.79, 0.8, 0.8, 0.79, 0.8, 0.74, 0.55, 0.96, 0.77, 0.8, 0.8, 0.8, 0.8, 0.79, 0.79, 0.75, 0.62, -0.24, 4.2, 4.2, -0.17, -0.17, 4.06, 4.06, -0.17, -0.16, 4.02, 4.02, -0.18, -0.19, 3.86, 3.76, -0.03], "structure": {"cell_A": [[2.453, 3.469, 0.0], [-4.906, 3.469, 0.0], [0.0, 0.0, 40.32]], "symbols": "Ni Ni Ni Ni Ni Ni Ni Ni Ni Ni Ni Ni Ni Ni Ni Ni Ni Ni Ni Ni Ni Ni Ni Ni Ni Ni Ni Ni Ni Ni Bi Mn Mn Bi Bi Mn Mn Bi Bi Mn Mn Bi Bi Mn Mn Bi", "substrate_atoms": 30, "positions_from_the_learned_potential_A": [[-1.23, 5.2, 7.16], [-2.45, 3.47, 8.39], [-1.23, 5.2, 9.61], [-2.45, 6.94, 10.84], [-1.23, 5.2, 12.07], [-2.45, 3.47, 13.29], [-1.23, 5.2, 14.52], [-2.45, 3.47, 15.75], [-1.23, 5.2, 16.97], [-2.45, 3.47, 18.2], [-3.68, 5.2, 7.16], [0.0, 0.0, 8.39], [1.23, 1.73, 9.61], [-0.0, 3.47, 10.84], [-3.68, 5.2, 12.07], [0.0, 0.0, 13.29], [1.23, 1.73, 14.52], [0.0, 0.0, 15.75], [1.23, 1.73, 16.97], [0.0, 0.0, 18.2], [-1.23, 1.73, 7.16], [0.0, 3.47, 8.39], [-1.23, 1.73, 9.61], [-2.45, 3.47, 10.84], [-1.23, 1.73, 12.07], [0.0, 3.47, 13.29], [-1.23, 1.73, 14.52], [0.0, 3.47, 15.75], [-1.23, 1.73, 16.97], [0.0, 3.47, 18.2], [-0.01, 5.2, 33.16], [-2.46, 4.34, 31.92], [-0.01, 2.6, 31.92], [2.44, 3.47, 30.68], [-1.24, 3.47, 29.44], [-1.24, 6.07, 28.2], [1.22, 4.34, 28.2], [1.22, 1.74, 26.96], [-0.01, 5.2, 25.72], [-2.46, 4.34, 24.48], [-0.01, 2.6, 24.48], [2.44, 3.47, 23.24], [-1.24, 3.47, 22.0], [-1.24, 6.07, 20.77], [1.22, 4.34, 20.77], [1.22, 1.74, 19.53]], "relaxed_positions_A": [[-1.23, 5.2, 7.16], [-2.45, 3.47, 8.39], [-1.23, 5.2, 9.61], [-2.45, 6.94, 10.84], [-1.23, 5.2, 12.07], [-2.46, 3.46, 13.3], [-1.24, 5.18, 14.54], [-2.47, 3.44, 15.77], [-1.24, 5.15, 17.03], [-2.49, 3.39, 18.25], [-3.68, 5.2, 7.16], [0.0, 0.0, 8.39], [1.23, 1.73, 9.61], [0.0, 3.47, 10.84], [-3.68, 5.2, 12.07], [-0.0, -0.01, 13.29], [1.22, 1.72, 14.51], [-0.0, -0.02, 15.75], [1.23, 1.71, 16.94], [0.01, 0.01, 18.18], [-1.23, 1.73, 7.16], [0.0, 3.47, 8.39], [-1.23, 1.73, 9.61], [-2.45, 3.47, 10.84], [-1.23, 1.73, 12.07], [-0.01, 3.46, 13.29], [-1.24, 1.71, 14.51], [-0.03, 3.43, 15.72], [-1.28, 1.67, 16.97], [-0.08, 3.39, 18.13], [0.04, 5.25, 32.89], [-2.41, 4.38, 31.65], [0.04, 2.64, 31.65], [2.5, 3.51, 30.41], [-1.18, 3.51, 29.17], [-1.18, 6.11, 27.93], [1.27, 4.38, 27.93], [1.27, 1.78, 26.69], [0.04, 5.25, 25.45], [-2.4, 4.37, 24.23], [0.05, 2.64, 24.22], [2.51, 3.51, 23.02], [-1.06, 3.56, 21.73], [-1.14, 6.19, 20.6], [0.98, 5.04, 19.55], [1.28, 1.87, 19.79]], "largest_force_eV_per_A": 0.054}, "run_times": ["structure search with the learned potential PET-MAD and D3 (46 atoms): 86 s on 16 vCPUs (AMD EPYC).", "r²SCAN+rVV10 relaxation of a slab in our DFT code, 4 runs (16 to 46 atoms): 41 to 4,033 s each on 16 vCPUs (AMD EPYC, Intel Xeon).", "r²SCAN+rVV10 single point of a slab in our DFT code, 3 runs (16 to 46 atoms): 26 to 506 s each on 16 vCPUs (AMD EPYC, Intel Xeon)."]}